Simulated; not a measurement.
{"formula": "Bi2Se2IBr", "space_group": "P3m1", "property": "relaxed structure and formation energy", "method": {"name": "r²SCAN+rVV10", "program": "dft", "known_error": "On layered crystals in our tests, it missed measured formation enthalpies by 0.08 eV per atom and volumes by 1.9% on average. Its competing phases and elements may have used any of our builds. Put on one zero, their energies agreed within 0.13 meV per atom in nine of ten, but about one magnetic run in fifty ended in another state."}, "notes": ["A learned potential took the relaxation's first steps, and DFT finished it. No distortion of lower symmetry was looked for, except any that an order of spins or orbitals brings, so the crystal may be unstable against one.", "The values with spin–orbit coupling rest on a further run, with no atom moved. All the others leave it out. In our tests on four compounds of Pb, formation energies lay 0.12 eV per atom below measured enthalpies on average without the coupling, and 0.03 below with it.", "The hull is built from a list of measured and predicted phases of these elements, in the same method. Most of those were relaxed by a learned potential and then loosely by DFT, which in a few left the potential's cell as it was.", "Without spin–orbit coupling, which lowers free atoms of Tl, Pb, Bi and Po, the cohesive energy is too high.", "A label such as Bi1 counts that element's sites, in the structure's order.", "Our list of phases has no other structure of this formula, so none was compared.", "Its two gaps alone don't show whether spin–orbit coupling has inverted the bands.", "Without spin–orbit coupling, the gap in r²SCAN+rVV10 of a compound of Pb, Bi or Po can be far wider than the real one, as it is in PbTe and Bi₂Te₃.", "With spin–orbit coupling a gap in r²SCAN+rVV10 is usually too narrow, unless the bands are inverted, so it needn't be nearer the real one than the gap without."], "structure": {"cell": {"a": 4.17, "c": 13.2}, "sites": [["Bi", "1a", 0, 0, 0], ["Bi", "1b", "1/3", "2/3", 0.4814], ["Se", "1a", 0, 0, 0.3667], ["Se", "1b", "1/3", "2/3", 0.8845], ["I", "1c", "2/3", "1/3", 0.6459], ["Br", "1c", "2/3", "1/3", 0.1438]], "relaxed_in": "r²SCAN+rVV10", "before_relaxation": {"source": "a calculated one from the Open Quantum Materials Database", "space_group": "P3m1", "cell": {"a": 4.207, "c": 13.533}, "sites": [["Bi", "1a", 0, 0, 0], ["Bi", "1b", "1/3", "2/3", 0.4934], ["Se", "1a", 0, 0, 0.3804], ["Se", "1b", "1/3", "2/3", 0.8866], ["I", "1c", "2/3", "1/3", 0.6533], ["Br", "1c", "2/3", "1/3", 0.14]]}}, "values": {"formation_energy_eV_per_atom": -0.552, "energy_above_hull_meV_per_atom": 10, "cohesive_energy_eV_per_atom": 2.79, "band_gap_eV": 1.44, "gap_is_direct": false, "least_direct_gap_eV": 1.52, "density_g_per_cm3": 6.54, "volume_Å3_per_atom": 33.13, "magnetic_order": "none", "formation_energy_with_spin_orbit_eV_per_atom": -0.459, "band_gap_with_spin_orbit_eV": 0.64, "least_direct_gap_with_spin_orbit_eV": 0.67, "dimensions_of_bonding": 2, "is_polar": true, "nearest_neighbours_Å": {"Bi–Se": 2.84, "Bi–Br": 3.07, "Bi–I": 3.24}, "neighbours": {"Bi1": "3 Se at 2.85 Å and 3 Br at 3.07 Å [BiSe₃Br₃ octahedron, angles 86 to 94°]", "Bi2": "3 Se at 2.84 Å and 3 I at 3.24 Å [BiSe₃I₃ octahedron, angles 80 to 94°]", "Se1": "3 Bi at 2.84 Å", "Se2": "3 Bi at 2.85 Å", "I": "3 Bi at 3.24 Å", "Br": "3 Bi at 3.07 Å"}, "lowest_mixture_of_other_formulas": [{"formula": "BiSeBr", "space_group": "Pnma", "share_of_atoms": 0.5, "formation_energy_eV_per_atom": -0.633, "structure_is_from": "the Materials Project"}, {"formula": "BiSeI", "space_group": "Pnma", "share_of_atoms": 0.5, "formation_energy_eV_per_atom": -0.492, "structure_is_from": "the Materials Project"}], "energy_above_that_mixture_meV_per_atom": 10}, "notes_on_the_results": {"notes": ["Through its 3 Se and 3 Br, Bi1 shares edges with 6 Bi. Through its 3 Se and 3 I, Bi2 shares edges with 6 Bi.", "The strongest bonds, judged by their lengths, form layers, and the shortest contact between those is Se–Br at 3.80 Å.", "The formation energy is relative to rhombohedral Bi, trigonal Se, solid I₂ and solid Br₂.", "No moments survive from a start with parallel spins.", "The band gap is indirect, from a point near k = (0.1, 0, 0.08) to Γ. At their nearest, the two edges' k-points lie 0.18 Å⁻¹ apart. The least direct gap lies at Γ. Here k is in the reciprocal axes of the conventional cell."]}, "run_times": {"relaxation_and_ground_state": ["The learned potential PET-MAD, first guess at the structure, which DFT may not use (6 atoms): 10 s on 4 vCPUs (AMD EPYC).", "r²SCAN+rVV10 single point, 2 runs (6 atoms): 12 s (72 k-points, spin-polarised) and 13 s (36 k-points) on 4 vCPUs (Intel Xeon).", "r²SCAN+rVV10 relaxation (6 atoms, 72 k-points, 6 steps): 21 s on 4 vCPUs (Intel Xeon).", "r²SCAN+rVV10 relaxation (6 atoms, 225 k-points, 5 steps): 13 s on 16 vCPUs (Intel Xeon).", "r²SCAN+rVV10 single point with band energies, 2 runs (6 atoms, 72 k-points): 15 s (bands at 19 k-points) and 24 s (bands at 58 k-points) on 4 vCPUs (Intel Xeon).", "r²SCAN+rVV10+SOC single point with band energies (6 atoms, 36 k-points, bands at 10 k-points): 23 s on 4 vCPUs (Intel Xeon).", "r²SCAN+rVV10+SOC single point with band energies (6 atoms, 36 k-points, with a search for the band edges over many further k-points): 10 s on 16 vCPUs (Intel Xeon).", "Together these used 14 vCPU-minutes."]}}